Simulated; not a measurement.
{"formula": "LiAlVF6", "space_group": "P-31c", "property": "Bader charges", "method": {"name": "r²SCAN+U (U = 1 eV on V), with Bader's analysis of the density", "program": "our DFT code", "known_error": "In our tests on over 100 crystals, our DFT code's and VASP's mean charges of an element differed by 0.01 e in the median, and by about 0.3 e at most, in perchlorates, where our DFT code's match a calculation with all the electrons."}, "notes": ["A Bader charge is not an oxidation state: in a salt it's usually smaller, and in an alloy it also counts how the atoms share the space.", "Our own script averages the atoms' charges, and gives any maximum of the density on a bond between two like atoms of a non-metal or metalloid to those atoms.", "The remaining notes are on the crystal's structure and ground state.", "In our tests on five chlorides and bromides, the gap in r²SCAN with a U was up to 1.5 eV too narrow. We have tested no fluoride, whose gap may be several eV too narrow.", "r²SCAN+U can choose the wrong magnetic order, or give one to a crystal that really has none."], "caution": "The crystal's structure or ground state is in some doubt; see the notes after the results.", "structure": {"cell": {"a": 5.098, "c": 8.643}, "sites": [["Li", "2b", 0, 0, 0], ["Al", "2c", "1/3", "2/3", 0.25], ["V", "2d", "2/3", "1/3", 0.25], ["F", "12i", 0.0398, 0.3679, 0.1335]], "relaxed_in": "r²SCAN+U (U = 1 eV on V)", "starting_structure": "a calculated one from the Alexandria database"}, "values": {"mean_charges_e": {"Li": 0.94, "Al": 2.63, "V": 1.61, "F": -0.86}, "mean_basin_volumes_Å3": {"Li": 3.4, "Al": 3.0, "V": 10.6, "F": 13.4}}, "ground_state": {"method": "r²SCAN+U", "program": "our DFT code", "energy_above_hull_meV_per_atom": 61, "magnetic_order": "antiferromagnetic", "kind_of_order_is_decided_in_this_method": false}, "notes_on_the_results": {"notes": ["The remaining notes are on the crystal's structure and ground state.", "The crystal lies 61 meV per atom above another structure of this formula, one built by analogy with a form of LiMnAlF₆, in space group P-31c too but with its atoms arranged differently.", "The magnetic order is undecided, since the lowest states are too close to rank with confidence.", "The gap depends on the order: in r²SCAN+U and on the same k-points, another state, with a net moment of 3.0 μB per formula unit, has a gap that is 0.15 eV narrower."]}, "run_times": {"this_property": ["Our DFT code, r²SCAN+U single point with Bader charges (18 atoms, 320 k-points, spin-polarised): 32 s on 16 vCPUs (Intel Xeon)."]}}